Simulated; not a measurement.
{"formula": "Rb4As2S5", "space_group": "Cm", "property": "spin–orbit splittings at the band edges", "method": {"name": "r²SCAN with spin–orbit coupling", "program": "dft", "known_error": "In our tests on 11 semiconductors with no atom heavier than tellurium, r²SCAN's split-off energies were typically 5% under the measured ones (in Carrier and Wei, arXiv:cond-mat/0403409), while its gaps are usually too narrow, and its spin splittings have had only one test against measurement (Sakano et al., arXiv:1205.3005)."}, "notes": ["The bands, and so the gap, were made self-consistent with spin–orbit coupling, with no atom moved.", "Coordinates of k are in the reciprocal axes of the conventional cell.", "The remaining notes are on the crystal's structure and ground state.", "The gap in r²SCAN+rVV10 is typically 20 to 30% too narrow, by our tests."], "structure": {"cell": {"a": 10.75, "b": 7.659, "c": 9.071, "beta": 105.29}, "sites": [["Rb", "2a", 0, 0, 0], ["Rb", "2a", 0.1317, 0, 0.5786], ["Rb", "2a", 0.3672, 0, 0.3328], ["Rb", "2a", 0.6913, 0, 0.6218], ["As", "2a", 0.4571, 0, 0.8592], ["As", "2a", 0.7204, 0, 0.2363], ["S", "2a", 0.68, 0, 0.9732], ["S", "4b", 0.1119, 0.2709, 0.2857], ["S", "4b", 0.4373, 0.223, 0.698]], "relaxed_in": "r²SCAN+rVV10", "starting_structure": "a calculated one from the Alexandria database"}, "values": {"r²SCAN_gap_without_the_coupling_eV": 2.42, "r²SCAN_gap_with_the_coupling_eV": 2.4, "valence_top_at": "zone-boundary point k = (1, 0, −0.5)", "conduction_bottom_at": "near k = (0.67, 0, 0.25)", "valence_spin_splitting_meV": 0, "valence_spin_splitting_coefficient_α_eV_Å": "under 0.05", "conduction_spin_splitting_meV": 32}, "ground_state": {"method": "r²SCAN+rVV10", "program": "dft", "energy_above_hull_meV_per_atom": 34, "magnetic_order": "none"}, "notes_on_the_results": {"notes": ["Without the coupling, neither edge is a threefold level that lies clear of the other bands, so no split-off energy is given.", "Spins at the valence edge: the band's two branches lie within 1 meV of each other. Near the zone-boundary point k = (1, 0, −0.5) they have no splitting that is linear in k, or one with a coefficient under 0.05 eV Å. The fit gives about 0.032, which is too small to be resolved here.", "Spins at the conduction edge: the band's two branches lie 32 meV apart, with their spins along [0 1 0]. The edge is a valley away from the k-points at which time reversal makes them meet, so it has no linear coefficient. Of such points the band comes nearest to the edge at the zone-boundary point k = (1, 0, 0), 67 meV higher, near which its branches part by 2αk, with α of 0.27 eV Å along [1 0 −3], 0.07 along [0 1 0], and next to nothing at right angles to both."]}, "run_times": {"this_property": ["r²SCAN single point, 2 runs (11 atoms): 7 s (30 k-points) and 27 s (128 k-points) on 4 vCPUs (AMD EPYC).", "r²SCAN single point with band energies, 2 runs (11 atoms, 30 k-points): 9 s (bands at 49 k-points) and 12 s (bands at 78 k-points) on 16 vCPUs (AMD EPYC).", "r²SCAN single point with band energies (11 atoms, 30 k-points, bands at 35 k-points): 15 s on 4 vCPUs (AMD EPYC).", "r²SCAN+SOC single point with band energies (11 atoms, 30 k-points, with a search for the band edges over many further k-points): 43 s on 16 vCPUs (AMD EPYC).", "Together these used 20 vCPU-minutes."]}}